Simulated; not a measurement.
{"formula": "Ba2ZnSi2O7", "space_group": "C2/c", "property": "shifts of the vibrations at Γ with pressure", "method": {"name": "harmonic modes at Γ, from force constants by perturbation theory in r²SCAN, in cells with 2% less and more volume, with the shape and atoms relaxed", "program": "The DFT code, with our own scripts for the modes and their slopes", "known_error": "In our tests on 14 insulators without moments, half of 62 measured slopes, all under 10 cm⁻¹ per GPa, were met within 0.4, and nine in ten within 1.1."}, "notes": ["A Grüneisen parameter is −d ln ν/d ln V, and a slope is that times the frequency over the bulk modulus, both at zero pressure and 0 K.", "In our tests, two codes' Grüneisen parameters differed by up to 0.15 for lines above 170 cm⁻¹, and mostly by up to 0.4 for those from 90 to 150, and none under 90 was compared. For a line near 90 cm⁻¹ that pressure softens fast, they were −5.9 and −4.4.", "Polar modes are taken at their transverse frequencies.", "The cell's angles change too, so the axes' changes needn't add up to the volume's.", "The remaining notes are on the crystal's structure and ground state.", "The gap in r²SCAN is typically 20 to 30% too narrow, by our tests."], "values": {"highest_mode_slope_cm-1_per_GPa": 5.2, "highest_mode_gruneisen_parameter": 0.45, "least_gruneisen_parameter_of_modes_from_50_cm-1": 0.1, "modes": [{"frequency_cm-1": 71, "symmetry": "Bg", "allowed_in": "Raman", "gruneisen_parameter": 3.3, "slope_cm-1_per_GPa": 2.8, "kinetic_energy_and_motion": "O 45%, Zn 26%, Ba 18%"}, {"frequency_cm-1": 76, "symmetry": "Ag", "allowed_in": "Raman", "gruneisen_parameter": 2.1, "slope_cm-1_per_GPa": 1.9, "kinetic_energy_and_motion": "Ba 93%"}, {"frequency_cm-1": 76, "symmetry": "Au", "allowed_in": "infrared", "gruneisen_parameter": 1.4, "slope_cm-1_per_GPa": 1.3, "kinetic_energy_and_motion": "Ba 95%"}, {"frequency_cm-1": 87, "symmetry": "Bu", "allowed_in": "infrared", "gruneisen_parameter": 1.6, "slope_cm-1_per_GPa": 1.7, "kinetic_energy_and_motion": "Ba 91%"}, {"frequency_cm-1": 89, "symmetry": "Bg", "allowed_in": "Raman", "gruneisen_parameter": 1.2, "slope_cm-1_per_GPa": 1.3, "kinetic_energy_and_motion": "Ba 87%"}, {"frequency_cm-1": 96, "symmetry": "Bg", "allowed_in": "Raman", "gruneisen_parameter": 2.5, "slope_cm-1_per_GPa": 2.9, "kinetic_energy_and_motion": "Ba 75%"}, {"frequency_cm-1": 99, "symmetry": "Ag", "allowed_in": "Raman", "gruneisen_parameter": 1.1, "slope_cm-1_per_GPa": 1.3, "kinetic_energy_and_motion": "Ba 80%"}, {"frequency_cm-1": 101, "symmetry": "Ag", "allowed_in": "Raman", "gruneisen_parameter": 1.5, "slope_cm-1_per_GPa": 1.8, "kinetic_energy_and_motion": "Ba 83%"}, {"frequency_cm-1": 105, "symmetry": "Bu", "allowed_in": "infrared", "gruneisen_parameter": 2.4, "slope_cm-1_per_GPa": 3.0, "kinetic_energy_and_motion": "Ba 40%, Zn 31%, O 21%"}, {"frequency_cm-1": 112, "symmetry": "Bg", "allowed_in": "Raman", "gruneisen_parameter": 0.7, "slope_cm-1_per_GPa": 0.9, "kinetic_energy_and_motion": "Ba 89%"}, {"frequency_cm-1": 116, "symmetry": "Bu", "allowed_in": "infrared", "gruneisen_parameter": 2.9, "slope_cm-1_per_GPa": 4.0, "kinetic_energy_and_motion": "Ba 43%, Zn 25%, O 21%"}, {"frequency_cm-1": 124, "symmetry": "Au", "allowed_in": "infrared", "gruneisen_parameter": 2.2, "slope_cm-1_per_GPa": 3.2, "kinetic_energy_and_motion": "Ba 93%"}, {"frequency_cm-1": 130, "symmetry": "Ag", "allowed_in": "Raman", "gruneisen_parameter": 1.0, "slope_cm-1_per_GPa": 1.5, "kinetic_energy_and_motion": "Zn 47%, O 25%, Ba 22%"}, {"frequency_cm-1": 132, "symmetry": "Bg", "allowed_in": "Raman", "gruneisen_parameter": 0.1, "slope_cm-1_per_GPa": 0.2, "kinetic_energy_and_motion": "Zn 55%, O 21%, Si 18%"}, {"frequency_cm-1": 148, "symmetry": "Bu", "allowed_in": "infrared", "gruneisen_parameter": 2.4, "slope_cm-1_per_GPa": 4.2, "kinetic_energy_and_motion": "O 91%; bends Si₂O₇ groups"}, {"frequency_cm-1": 150, "symmetry": "Au", "allowed_in": "infrared", "gruneisen_parameter": 1.3, "slope_cm-1_per_GPa": 2.3, "kinetic_energy_and_motion": "Zn 54%, Ba 35%"}, {"frequency_cm-1": 151, "symmetry": "Ag", "allowed_in": "Raman", "gruneisen_parameter": 2.2, "slope_cm-1_per_GPa": 3.9, "kinetic_energy_and_motion": "O 71%; turns Si₂O₇ groups"}, {"frequency_cm-1": 169, "symmetry": "Bu", "allowed_in": "infrared", "gruneisen_parameter": 1.3, "slope_cm-1_per_GPa": 2.6, "kinetic_energy_and_motion": "O 67%, Zn 21%"}, {"frequency_cm-1": 173, "symmetry": "Bg", "allowed_in": "Raman", "gruneisen_parameter": 2.12, "slope_cm-1_per_GPa": 4.4, "kinetic_energy_and_motion": "O 57%, Ba 20%, Si 16%"}, {"frequency_cm-1": 175, "symmetry": "Au", "allowed_in": "infrared", "gruneisen_parameter": 1.67, "slope_cm-1_per_GPa": 3.5, "kinetic_energy_and_motion": "O 73%, Si 20%; turns Si₂O₇ groups"}, {"frequency_cm-1": 179, "symmetry": "Ag", "allowed_in": "Raman", "gruneisen_parameter": 1.2, "slope_cm-1_per_GPa": 2.6, "kinetic_energy_and_motion": "O 63%, Si 25%; shifts Si₂O₇ groups"}, {"frequency_cm-1": 184, "symmetry": "Bu", "allowed_in": "infrared", "gruneisen_parameter": 1.34, "slope_cm-1_per_GPa": 3.0, "kinetic_energy_and_motion": "O 61%, Zn 16%"}, {"frequency_cm-1": 185, "symmetry": "Bg", "allowed_in": "Raman", "gruneisen_parameter": 1.6, "slope_cm-1_per_GPa": 3.6, "kinetic_energy_and_motion": "O 68%, Zn 20%"}, {"frequency_cm-1": 187, "symmetry": "Au", "allowed_in": "infrared", "gruneisen_parameter": 1.33, "slope_cm-1_per_GPa": 3.0, "kinetic_energy_and_motion": "O 48%, Si 22%, Zn 17%"}, {"frequency_cm-1": 192, "symmetry": "Ag", "allowed_in": "Raman", "gruneisen_parameter": 1.74, "slope_cm-1_per_GPa": 4.0, "kinetic_energy_and_motion": "O 87%; bends Si₂O₇ groups"}, {"frequency_cm-1": 206, "symmetry": "Bg", "allowed_in": "Raman", "gruneisen_parameter": 0.94, "slope_cm-1_per_GPa": 2.3, "kinetic_energy_and_motion": "O 73%"}, {"frequency_cm-1": 210, "symmetry": "Au", "allowed_in": "infrared", "gruneisen_parameter": 0.68, "slope_cm-1_per_GPa": 1.7, "kinetic_energy_and_motion": "O 83%; bends Si₂O₇ groups"}, {"frequency_cm-1": 226, "symmetry": "Ag", "allowed_in": "Raman", "gruneisen_parameter": 0.88, "slope_cm-1_per_GPa": 2.4, "kinetic_energy_and_motion": "O 81%, Si 15%; bends Si₂O₇ groups"}, {"frequency_cm-1": 239, "symmetry": "Au", "allowed_in": "infrared", "gruneisen_parameter": 1.15, "slope_cm-1_per_GPa": 3.3, "kinetic_energy_and_motion": "O 98%; bends Si₂O₇ groups"}, {"frequency_cm-1": 272, "symmetry": "Bu", "allowed_in": "infrared", "gruneisen_parameter": 1.11, "slope_cm-1_per_GPa": 3.6, "kinetic_energy_and_motion": "O 71%, Zn 23%"}, {"frequency_cm-1": 278, "symmetry": "Bg", "allowed_in": "Raman", "gruneisen_parameter": 1.05, "slope_cm-1_per_GPa": 3.5, "kinetic_energy_and_motion": "O 73%, Zn 21%"}, {"frequency_cm-1": 283, "symmetry": "Bg", "allowed_in": "Raman", "gruneisen_parameter": 0.97, "slope_cm-1_per_GPa": 3.3, "kinetic_energy_and_motion": "O 63%, Si 25%; bends Si₂O₇ groups"}, {"frequency_cm-1": 294, "symmetry": "Bg", "allowed_in": "Raman", "gruneisen_parameter": 0.89, "slope_cm-1_per_GPa": 3.1, "kinetic_energy_and_motion": "O 79%; bends Si₂O₇ groups"}, {"frequency_cm-1": 298, "symmetry": "Bu", "allowed_in": "infrared", "gruneisen_parameter": 1.12, "slope_cm-1_per_GPa": 4.0, "kinetic_energy_and_motion": "O 44%, Zn 28%, Si 28%"}, {"frequency_cm-1": 334, "symmetry": "Bu", "allowed_in": "infrared", "gruneisen_parameter": 0.74, "slope_cm-1_per_GPa": 3.0, "kinetic_energy_and_motion": "O 84%; bends Si₂O₇ groups"}, {"frequency_cm-1": 344, "symmetry": "Ag", "allowed_in": "Raman", "gruneisen_parameter": 0.64, "slope_cm-1_per_GPa": 2.6, "kinetic_energy_and_motion": "O 94%; bends Si₂O₇ groups"}, {"frequency_cm-1": 359, "symmetry": "Au", "allowed_in": "infrared", "gruneisen_parameter": 1.04, "slope_cm-1_per_GPa": 4.5, "kinetic_energy_and_motion": "O 94%; bends Si₂O₇ groups"}, {"frequency_cm-1": 410, "symmetry": "Ag", "allowed_in": "Raman", "gruneisen_parameter": 0.88, "slope_cm-1_per_GPa": 4.3, "kinetic_energy_and_motion": "O 89%; bends Si₂O₇ groups"}, {"frequency_cm-1": 437, "symmetry": "Bu", "allowed_in": "infrared", "gruneisen_parameter": 0.37, "slope_cm-1_per_GPa": 1.9, "kinetic_energy_and_motion": "O 78%, Si 21%; bends Si₂O₇ groups"}, {"frequency_cm-1": 439, "symmetry": "Bu", "allowed_in": "infrared", "gruneisen_parameter": 0.46, "slope_cm-1_per_GPa": 2.4, "kinetic_energy_and_motion": "O 74%, Si 25%; bends Si₂O₇ groups"}, {"frequency_cm-1": 446, "symmetry": "Bg", "allowed_in": "Raman", "gruneisen_parameter": 1.01, "slope_cm-1_per_GPa": 5.4, "kinetic_energy_and_motion": "O 94%; bends Si₂O₇ groups"}, {"frequency_cm-1": 447, "symmetry": "Au", "allowed_in": "infrared", "gruneisen_parameter": 0.35, "slope_cm-1_per_GPa": 1.9, "kinetic_energy_and_motion": "O 85%; bends Si₂O₇ groups"}, {"frequency_cm-1": 449, "symmetry": "Au", "allowed_in": "infrared", "gruneisen_parameter": 0.47, "slope_cm-1_per_GPa": 2.6, "kinetic_energy_and_motion": "O 90%; bends Si₂O₇ groups"}, {"frequency_cm-1": 459, "symmetry": "Ag", "allowed_in": "Raman", "gruneisen_parameter": 0.78, "slope_cm-1_per_GPa": 4.3, "kinetic_energy_and_motion": "O 64%, Si 31%; bends Si₂O₇ groups"}, {"frequency_cm-1": 471, "symmetry": "Ag", "allowed_in": "Raman", "gruneisen_parameter": 0.56, "slope_cm-1_per_GPa": 3.1, "kinetic_energy_and_motion": "O 99%; bends Si₂O₇ groups"}, {"frequency_cm-1": 477, "symmetry": "Bg", "allowed_in": "Raman", "gruneisen_parameter": 0.2, "slope_cm-1_per_GPa": 1.1, "kinetic_energy_and_motion": "O 66%, Si 31%; bends Si₂O₇ groups"}, {"frequency_cm-1": 478, "symmetry": "Au", "allowed_in": "infrared", "gruneisen_parameter": 1.06, "slope_cm-1_per_GPa": 6.1, "kinetic_energy_and_motion": "O 86%; bends Si₂O₇ groups"}, {"frequency_cm-1": 506, "symmetry": "Bu", "allowed_in": "infrared", "gruneisen_parameter": 0.52, "slope_cm-1_per_GPa": 3.2, "kinetic_energy_and_motion": "O 75%, Si 19%; bends Si₂O₇ groups"}, {"frequency_cm-1": 527, "symmetry": "Bg", "allowed_in": "Raman", "gruneisen_parameter": 0.49, "slope_cm-1_per_GPa": 3.1, "kinetic_energy_and_motion": "O 78%, Si 19%; bends Si₂O₇ groups"}, {"frequency_cm-1": 539, "symmetry": "Au", "allowed_in": "infrared", "gruneisen_parameter": 0.41, "slope_cm-1_per_GPa": 2.7, "kinetic_energy_and_motion": "O 66%, Si 31%; bends Si₂O₇ groups"}, {"frequency_cm-1": 540, "symmetry": "Bu", "allowed_in": "infrared", "gruneisen_parameter": 0.69, "slope_cm-1_per_GPa": 4.5, "kinetic_energy_and_motion": "O 82%; bends Si₂O₇ groups"}, {"frequency_cm-1": 546, "symmetry": "Bg", "allowed_in": "Raman", "gruneisen_parameter": 0.68, "slope_cm-1_per_GPa": 4.5, "kinetic_energy_and_motion": "O 79%, Si 15%; bends Si₂O₇ groups"}, {"frequency_cm-1": 559, "symmetry": "Ag", "allowed_in": "Raman", "gruneisen_parameter": 0.49, "slope_cm-1_per_GPa": 3.3, "kinetic_energy_and_motion": "O 69%, Si 31%; bends Si₂O₇ groups"}, {"frequency_cm-1": 630, "symmetry": "Au", "allowed_in": "infrared", "gruneisen_parameter": 0.36, "slope_cm-1_per_GPa": 2.7, "kinetic_energy_and_motion": "O 50%, Si 50%; stretches Si–O symmetrically"}, {"frequency_cm-1": 646, "symmetry": "Ag", "allowed_in": "Raman", "gruneisen_parameter": 0.37, "slope_cm-1_per_GPa": 2.9, "kinetic_energy_and_motion": "O 52%, Si 47%; stretches Si–O symmetrically"}, {"frequency_cm-1": 814, "symmetry": "Bg", "allowed_in": "Raman", "gruneisen_parameter": 0.49, "slope_cm-1_per_GPa": 4.7, "kinetic_energy_and_motion": "O 85%, Si 15%; stretches Si–O"}, {"frequency_cm-1": 819, "symmetry": "Bu", "allowed_in": "infrared", "gruneisen_parameter": 0.5, "slope_cm-1_per_GPa": 4.9, "kinetic_energy_and_motion": "O 85%; stretches Si–O"}, {"frequency_cm-1": 892, "symmetry": "Au", "allowed_in": "infrared", "gruneisen_parameter": 0.42, "slope_cm-1_per_GPa": 4.4, "kinetic_energy_and_motion": "O 78%, Si 22%; stretches Si–O symmetrically"}, {"frequency_cm-1": 893, "symmetry": "Ag", "allowed_in": "Raman", "gruneisen_parameter": 0.39, "slope_cm-1_per_GPa": 4.2, "kinetic_energy_and_motion": "O 78%, Si 22%; stretches Si–O symmetrically"}, {"frequency_cm-1": 895, "symmetry": "Bu", "allowed_in": "infrared", "gruneisen_parameter": 0.53, "slope_cm-1_per_GPa": 5.7, "kinetic_energy_and_motion": "O 55%, Si 45%; stretches Si–O antisymmetrically"}, {"frequency_cm-1": 907, "symmetry": "Ag", "allowed_in": "Raman", "gruneisen_parameter": 0.56, "slope_cm-1_per_GPa": 6.1, "kinetic_energy_and_motion": "O 58%, Si 42%; stretches Si–O antisymmetrically"}, {"frequency_cm-1": 912, "symmetry": "Bg", "allowed_in": "Raman", "gruneisen_parameter": 0.53, "slope_cm-1_per_GPa": 5.8, "kinetic_energy_and_motion": "O 55%, Si 45%; stretches Si–O antisymmetrically"}, {"frequency_cm-1": 956, "symmetry": "Bu", "allowed_in": "infrared", "gruneisen_parameter": 0.57, "slope_cm-1_per_GPa": 6.5, "kinetic_energy_and_motion": "O 87%; stretches Si–O antisymmetrically"}, {"frequency_cm-1": 959, "symmetry": "Bg", "allowed_in": "Raman", "gruneisen_parameter": 0.54, "slope_cm-1_per_GPa": 6.2, "kinetic_energy_and_motion": "O 80%, Si 20%; stretches Si–O antisymmetrically"}, {"frequency_cm-1": 961, "symmetry": "Au", "allowed_in": "infrared", "gruneisen_parameter": 0.46, "slope_cm-1_per_GPa": 5.3, "kinetic_energy_and_motion": "O 57%, Si 43%; stretches Si–O antisymmetrically"}, {"frequency_cm-1": 979, "symmetry": "Bu", "allowed_in": "infrared", "gruneisen_parameter": 0.5, "slope_cm-1_per_GPa": 5.9, "kinetic_energy_and_motion": "O 56%, Si 44%; stretches Si–O antisymmetrically"}, {"frequency_cm-1": 979, "symmetry": "Au", "allowed_in": "infrared", "gruneisen_parameter": 0.47, "slope_cm-1_per_GPa": 5.5, "kinetic_energy_and_motion": "O 53%, Si 47%; stretches Si–O antisymmetrically"}, {"frequency_cm-1": 979, "symmetry": "Bg", "allowed_in": "Raman", "gruneisen_parameter": 0.53, "slope_cm-1_per_GPa": 6.2, "kinetic_energy_and_motion": "O 61%, Si 38%; stretches Si–O antisymmetrically"}, {"frequency_cm-1": 984, "symmetry": "Ag", "allowed_in": "Raman", "gruneisen_parameter": 0.45, "slope_cm-1_per_GPa": 5.2, "kinetic_energy_and_motion": "O 54%, Si 46%; stretches Si–O antisymmetrically"}], "bulk_modulus_GPa": 83, "percent_change_of_axes_for_1_percent_of_volume": {"a": 0.27, "b": 0.39, "c": 0.27}}, "structure": {"cell": {"a": 8.44, "b": 10.74, "c": 8.448, "beta": 111.07}, "sites": [["Ba", "8f", 0.2263, 0.0424, 0.4738], ["Zn", "4e", 0, 0.7416, 0.25], ["Si", "8f", 0.1141, 0.2816, 0.1371], ["O", "4e", 0, 0.3333, 0.25], ["O", "8f", 0.0286, 0.3525, 0.9555], ["O", "8f", 0.1093, 0.1323, 0.1322], ["O", "8f", 0.199, 0.1573, 0.7649]], "relaxed_in": "r²SCAN", "starting_structure": "a measured one from the Crystallography Open Database"}, "ground_state": {"method": "r²SCAN", "program": "dft", "energy_above_hull_meV_per_atom": 0, "magnetic_order": "none"}, "notes_on_the_results": {"notes": ["A separate calculation of its harmonic spectrum, by frozen waves, found no imaginary mode at its own wavevectors."]}, "run_times": {"this_property": ["r²SCAN relaxation in a fixed cell, 7 runs (24 atoms, 120 k-points): from 15 s (2 steps) to 35 s (5 steps) on 16 vCPUs (AMD EPYC), summing to 2.8 min.", "r²SCAN DFPT Γ-point phonons with their ground state, 3 runs (24 atoms, 30 k-points): 41 to 42 s each on 16 vCPUs (AMD EPYC), summing to 2.1 min.", "Together these used 78 vCPU-minutes."]}}